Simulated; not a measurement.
{"film": "amorphous In–Ga–Zn oxide (In:Ga:Zn = 1:2:1)", "defect": "one added H", "method": "Plane-wave PAW DFT in VASP 6.6.1, with the potentials In_d, Ga_d_GW, Zn, O and H, at 450 eV, in a periodic amorphous cell of about 72 metal atoms, made self-consistent at the one k-point (¼, ¼, ¼). Each run begins with a rough one in PBEsol, which in a charged cell gives a BRMIX warning, as it starts from neutral atoms. Every run is a single point at a structure that r²SCAN relaxed in our DFT code, in a cell that a learned potential had quenched. A defect's structure is a minimum from a search about one site. It needn't be the lowest there, nor its charge the stable one. The cell has one defect for about 100 O, and a uniform background cancels any charge. Its O are matched to the perfect film's by the least movement, which also names any vacant site, and a distance from the defect is from the nearest of that site and its H. The O K edge is the absorption of X-rays by one O's 1s electron, in the dipole approximation, as the mean of three polarisations. The cell is made self-consistent, without spin, with a whole 1s electron or half of one taken from that O and from the cell, in the meta-GGA r²SCAN or LAK. With that density held, the empty levels are found at four special k-points. A line's energy is its level, plus the cost in total energy of the whole hole in the same functional, plus one constant for each method, which puts crystalline ZnO's highest peak at 537.6 eV, the median of seven published spectra, which span 1.1 eV. Lines are Gaussians, 1 eV wide at half height, and there are no vibrations or excitations of a second electron. Everything is for 528 to 548 eV. The edge is where the cross-section first reaches 0.25 Mb, the mean energy is weighted by it, and a peak is a maximum that stands out by 3% of the highest. An initial-state shift is the depth of r²SCAN's 1s level with no hole, less the mean in the perfect cell. For that, the levels of the half of the atoms that lie furthest from the defect are aligned with the perfect cell's. The O is the hydroxyl's, or at a vacancy the one within 4 Å whose level the vacancy changes most, up or down. It's compared with the O at the same site of the perfect film. A film's spectrum would be the mean over all its O. The initial-state shifts aren't corrected for the charged defect's periodic images or background. In, Ga and Zn count as bonded to O within 2.65, 2.35 and 2.5 Å, and to H within 2.45, 2.2 and 2.25, and H to O within 1.3.", "film's_making": "The film is modelled by 8 cubic, periodic and stoichiometric cells of 171 atoms, with no surface and no hydrogen of their own. A learned potential cooled each from a melt, at 10 K/ps from 1,900 to 700 K, at no pressure. r²SCAN relaxed the cells to zero pressure, though a cube keeps a shear stress of about 1 GPa, and aged them: it put a vacancy (neutral, and +2) or a proton at each O, or a hydride beside each metal atom, relaxed, undid that and relaxed again, and kept any form that was over 0.04 eV lower with no O–O or metal–metal bond. A wider search can still find lower ones. A sputtered or ALD film isn't made so, and its structure may differ.", "known_errors": "At three sites in r²SCAN with a whole hole, a 3×3×3 mesh in place of the four k-points changed the cross-section by 1% on average, and moved the edge and peaks by at most 0.1 eV, though a faint peak can come or go. No larger cell was tried, and no second code has repeated a spectrum.", "lab_check": "Six measured peaks of crystalline β-Ga₂O₃, In₂O₃ and Mg(OH)₂ were compared with our nearest ones. On the scale that we had fixed beforehand, from the highest peaks of ZnO and MgO, r²SCAN's with a whole hole were 1.0 eV off on average, or 30% of the peaks' spacing, which misses our bar of 15%. That matched different peaks of MgO, so after seeing the spectra we set the scale here on ZnO alone. On it the miss is 0.5 eV (15%) with a whole hole in either functional, which is no fresh test. Half a hole does as well on the oxides, but gives no separate first peak in the hydroxide. The heights weren't checked, and we found no measured spectrum of a film like these or of a defect.", "series": "O K edges: added H atoms in amorphous In–Ga–Zn oxide (In:Ga:Zn = 1:2:1)", "cell": {"name": "cell 8, site 122", "atoms_with_no_defect": "In18 Ga36 Zn18 O99", "side_Å": 12.93, "film's_density_g/cm³": 5.66}, "charge": "+1", "hydrogen_is": "a hydroxyl", "atoms_within_4_Å_of_the_defect_or_described_below,_by_their_numbers_in_this_cell,_xyz_in_Å": "H 171: 0.00 0.00 0.00; O 122: 0.61 -0.32 -0.70; O 150: -1.69 0.29 0.69; Ga 34: -0.27 -2.02 -1.16; Ga 29: 1.93 1.01 -0.96; O 156: 0.32 0.84 2.41; In 16: -1.08 2.10 1.53; O 111: -0.86 -2.62 0.71; O 95: 1.84 2.11 0.54; Ga 32: -2.02 -1.39 1.46; O 151: -2.10 -1.48 -1.36; In 12: -2.70 0.51 -1.08; O 161: -1.50 2.12 -1.90; Ga 26: 2.07 1.29 2.19; O 118: 1.54 2.22 -2.27; O 106: 1.05 -3.28 -0.79; O 102: -0.45 -2.23 -3.03; O 169: -0.62 3.76 0.39; Ga 22: -0.06 2.34 -3.15", "about_this_form": ["The film doesn't go back once this defect is undone, so its changes include a lasting rearrangement."], "O": "atom 122", "is": "a hydroxyl's O", "neighbours_(and_how_many_O_each_metal_has)": "Ga at 1.89 Å (4 O), Ga at 1.97 Å (5 O); H at 0.984 Å", "from_the_defect_Å": 0.98, "in_the_perfect_film": "Ga at 1.83 Å (5 O), Ga at 1.89 Å (5 O), In at 2.24 Å (6 O)", "moved_from_there_Å": 0.22, "initial-state_shift_in_r²SCAN_eV": 1.22, "of_which_the_change_from_the_perfect_film_eV": 1.29, "absorption_in_the_perfect_film": {"cross-section_in_Mb_at_every_0.5_eV_from_528_eV": {"r²SCAN, whole hole": "0.00 0.00 0.00 0.00 0.00 0.00 0.01 0.05 0.13 0.30 0.59 0.87 0.96 0.92 0.89 0.82 0.86 1.04 1.07 0.90 0.75 0.71 0.67 0.59 0.60 0.55 0.49 0.50 0.50 0.47 0.43 0.38 0.32 0.31 0.31 0.30 0.28 0.26 0.25 0.26 0.28", "r²SCAN, half a hole": "0.00 0.00 0.00 0.00 0.00 0.01 0.03 0.07 0.13 0.25 0.45 0.69 0.82 0.85 0.84 0.81 0.93 1.15 1.20 1.10 1.05 0.98 0.83 0.79 0.79 0.72 0.71 0.71 0.68 0.64 0.56 0.46 0.40 0.38 0.37 0.36 0.33 0.31 0.31 0.32 0.32", "LAK, whole hole": "0.00 0.00 0.00 0.00 0.00 0.00 0.02 0.06 0.15 0.35 0.62 0.84 0.91 0.90 0.86 0.82 0.90 1.02 1.00 0.84 0.72 0.69 0.64 0.57 0.57 0.52 0.47 0.48 0.49 0.47 0.42 0.37 0.33 0.31 0.31 0.30 0.27 0.24 0.24 0.26 0.27"}, "peaks_in_eV_(and_Mb)": {"r²SCAN, whole hole": "533.9 (0.96), 536.8 (1.08)", "r²SCAN, half a hole": "534.7 (0.85), 536.8 (1.21)", "LAK, whole hole": "534.0 (0.91), 536.7 (1.04)"}, "edge_eV": {"r²SCAN, whole hole": 532.39, "r²SCAN, half a hole": 532.5, "LAK, whole hole": 532.28}, "mean_energy_eV": {"r²SCAN, whole hole": 538.48, "r²SCAN, half a hole": 538.95, "LAK, whole hole": 538.43}}, "absorption_with_the_defect": {"cross-section_in_Mb_at_every_0.5_eV_from_528_eV": {"r²SCAN, whole hole": "0.00 0.00 0.00 0.00 0.00 0.00 0.00 0.00 0.00 0.00 0.02 0.08 0.19 0.35 0.49 0.68 0.86 1.27 1.71 1.76 1.56 1.47 1.30 0.93 0.71 0.56 0.44 0.44 0.52 0.52 0.45 0.40 0.40 0.39 0.37 0.34 0.26 0.20 0.20 0.22 0.24", "r²SCAN, half a hole": "0.00 0.00 0.00 0.00 0.00 0.00 0.00 0.00 0.00 0.01 0.03 0.07 0.14 0.25 0.37 0.43 0.49 0.71 0.95 1.20 1.35 1.50 1.56 1.50 1.46 1.23 0.86 0.75 0.80 0.76 0.65 0.62 0.59 0.55 0.52 0.41 0.28 0.23 0.25 0.29 0.28", "LAK, whole hole": "0.00 0.00 0.00 0.00 0.00 0.00 0.00 0.00 0.00 0.00 0.03 0.08 0.18 0.33 0.47 0.66 0.88 1.32 1.78 1.76 1.49 1.39 1.28 0.93 0.67 0.55 0.45 0.43 0.48 0.48 0.43 0.40 0.40 0.39 0.36 0.34 0.28 0.21 0.19 0.21 0.23"}, "peaks_in_eV_(and_Mb)": {"r²SCAN, whole hole": "537.3 (1.79), 542.2 (0.53)", "r²SCAN, half a hole": "538.9 (1.57), 542.1 (0.80)", "LAK, whole hole": "537.2 (1.83), 542.2 (0.49)"}, "edge_eV": {"r²SCAN, whole hole": 534.19, "r²SCAN, half a hole": 534.52, "LAK, whole hole": 534.24}, "mean_energy_eV": {"r²SCAN, whole hole": 539.3, "r²SCAN, half a hole": 540.19, "LAK, whole hole": 539.3}}, "change_from_the_perfect_film_eV": {"edge": {"r²SCAN, whole hole": 1.8, "r²SCAN, half a hole": 2.02, "LAK, whole hole": 1.96}, "mean energy": {"r²SCAN, whole hole": 0.82, "r²SCAN, half a hole": 1.24, "LAK, whole hole": 0.86}}, "run_times": ["r²SCAN ground state, with core levels and field gradients, in VASP, 2 runs (171 to 172 atoms): 720 to 754 s each on 16 vCPUs (AMD EPYC, Intel Xeon).", "r²SCAN single point with a core hole, and its absorption at that density, in VASP, 2 runs (171 to 172 atoms): 2,143 to 2,508 s each on 16 vCPUs (AMD EPYC, Intel Xeon).", "r²SCAN single point with half a core hole, and its absorption at that density, in VASP, 2 runs (171 to 172 atoms): 2,653 to 2,934 s each on 16 vCPUs (AMD EPYC).", "LAK single point with a core hole, and its absorption at that density, in VASP, 2 runs (171 to 172 atoms): 1,882 to 3,088 s each on 16 vCPUs (AMD EPYC, Intel Xeon).", "LAK ground state, with core levels and field gradients, in VASP, 2 runs (171 to 172 atoms): 942 to 1,103 s each on 16 vCPUs (AMD EPYC, Intel Xeon)."]}